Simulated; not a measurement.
{"formula": "CsSbPo2", "space_group": "P2_1/c", "property": "point defect", "of": {"defect": "interstitial Cs"}, "method": {"name": "r²SCAN+rVV10 supercell at one k-point, searched from several starting structures in PBEsol, corrected for its size, and set against HSE06's band edges", "program": "VASP 6.6.1, with our DFT code for the band edges and the permittivity, and pydefect 0.10.1 for the correction", "known_error": "This sort of defect wasn't checked systematically, but donors' levels deeper than 0.1 eV were 0.4 eV from measured ones on average, and anion vacancies' 0.6 eV; formation energies were 0.5 eV off for Schottky and Frenkel pairs, nearly all in halides, and a like calculation of neutral oxygen vacancies was 0.8 eV off."}, "notes": ["Charges from +1 to −1 were calculated, in a supercell of 48 atoms whose images lie 11.1 Å apart. There, at one mean-value k-point, away from Γ, VASP relaxed seven defect structures with PBEsol, and then, with r²SCAN+rVV10, the best at each charge that the defect held. A relaxation stops, often at its first step in the second functional, once it is predicted to gain under 4 meV more in the first or 8 meV in the second, and that gain is counted. One that runs out of steps may have up to 50 meV left. The size correction (after Kumagai and Oba) uses a static permittivity of 10 to 34 by axis.", "Only its likeliest places were calculated, so a lower one may have been missed. Only the nearest neighbours are listed, so longer bonds may be left out.", "The remaining notes are on the crystal's structure and ground state.", "Rough estimates, from structures that learned potentials relaxed, put some other structures of this formula higher, and DFT didn't calculate them.", "Nearly all the compounds of Po from which the hull is built are copies of like elements' compounds, so a missing competing phase is likelier than usual.", "The ground state's band edges weren't searched for again with spin–orbit coupling, so its gap with that may be too wide. The ground state's two gaps alone don't show whether spin–orbit coupling has inverted the bands.", "Without spin–orbit coupling, the gap in r²SCAN+rVV10 of a compound of Pb, Bi or Po can be far wider than the real one, as it is in PbTe and Bi₂Te₃.", "With spin–orbit coupling a gap in r²SCAN+rVV10 is usually too narrow, unless the bands are inverted, so it needn't be nearer the real one than the gap without."], "caution": "Some of these results are doubtful; see the notes after them.", "values": {"host_band_gap_eV": 0.75, "stable_charges": [1, 0], "transition_levels": [{"charges": "+1/0", "above_valence_band_eV": 0.74, "below_conduction_band_eV": 0.01, "kind": "shallow donor"}], "formation_energy_with_fermi_level_at_valence_band_top_eV": {"+1": 0.69, "0": 1.43, "-1": 2.41}, "formation_energy_with_fermi_level_in_mid_gap_eV": 1.06, "growth_for_these_energies": {"favours_the_defect": "most", "chemical_potentials_from_elements_at_0_K_eV": {"Cs": -1.96}, "in_equilibrium_with": ["the phases into which the crystal would decompose, in its place", "solid Cs₂Po₃ (structure by analogy)", "solid Cs₂Po₅ (structure by analogy)"]}}, "structure": {"cell": {"a": 7.769, "b": 11.117, "c": 8.245, "beta": 103.47}, "sites": [["Cs", "4e", 0.1905, 0.0479, 0.2784], ["Sb", "4e", 0.4099, 0.6716, 0.3715], ["Po", "4e", 0.1449, 0.7564, 0.5354], ["Po", "4e", 0.3229, 0.0782, 0.7883]], "relaxed_in": "r²SCAN+rVV10", "starting_structure": "a guess, made by putting other elements into another crystal's structure, with its cell estimated from like compounds, by learned potentials and a fit to DFT's volumes"}, "ground_state": {"method": "r²SCAN+rVV10", "program": "our DFT code", "energy_above_hull_meV_per_atom": 20, "magnetic_order": "none"}, "notes_on_the_results": {"notes": ["Aligned by the mean electrostatic potential, HSE06's valence-band top lies 0.17 eV below r²SCAN+rVV10's, and its conduction-band bottom 0.10 eV above r²SCAN+rVV10's, whose gap is 0.48 eV with the supercell's settings. These values leave out spin–orbit coupling, which narrows the ground state's gap by 0.19 eV. Unless it is said below, a deep level stays put while those edges move, so its depth changes by that edge's shift.", "The level (+1/0) is shallow: no deeper state of its electron was found by a search that began in PBEsol, and a hydrogen-like model with a calculated band mass of 0.21 free-electron masses binds it by under 0.01 eV. No negative state was found to be stable in the gap (though the crossing (+1/−1) lies only 0.11 eV inside the conduction band).", "At a charge of +1, it has 3 Sb at 3.47 to 3.95 Å, 5 Po at 3.56 to 4.22 Å and 2 Cs at 3.58 to 3.80 Å, and one Po atom has moved 1.2 Å away from it.", "At a charge of −1 it or the atoms near it can rearrange, but the best such structure that was found misses being stable by 0.23 eV where it comes nearest: it has 6 Po at 3.55 to 4.13 Å, 2 Cs at 3.62 to 3.99 Å and 3 Sb at 3.72 to 4.31 Å, and 2 Po atoms have moved 1.3 Å off their sites.", "These energies put the crystal 20 meV per atom above its competing phases of other formulas, which is within the functional's error, so it is taken as level with them, which narrows the chemical potentials' range or fixes them. From its element at 0 K, whatever else that would form, it costs 1.96 eV less.", "At a charge of −1 at least one starting structure didn't settle, or rearranged the whole cell, and is left out."]}, "run_times": {"this_property": ["Our DFT code, r²SCAN single point (16 atoms, 12 k-points): 47 s on 4 vCPUs (Intel Xeon).", "Our DFT code, r²SCAN single point (16 atoms, 60 k-points): 35 s on 16 vCPUs (Intel Xeon).", "Our DFT code, r²SCAN single point with band energies, 3 runs (16 atoms, 45 k-points): from 19 s (bands at 4 k-points) to 62 s (bands at 100 k-points) on 16 vCPUs (Intel Xeon), summing to 2.1 min.", "Our DFT code, HSE06 single point with band energies (16 atoms, 20 k-points, bands at 5 k-points): 4.0 min on 32 vCPUs (AMD EPYC).", "Our DFT code, r²SCAN DFPT Γ-point phonons, permittivity and Born charges with their ground state (16 atoms, 60 k-points): 2.4 h on 16 vCPUs (Intel Xeon).", "pydefect, finite-size charge corrections, 7 runs: 2 to 3 s each on 4 vCPUs (AMD EPYC), summing to 19 s.", "Its runs, timed or not, include those on the perfect crystal, and any on an element, but not those behind its hull of competing phases."]}}